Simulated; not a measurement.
{"formula": "Sr2SnGeSe4", "space_group": "P2/m", "property": "Bader charges", "method": {"name": "r²SCAN+rVV10, with Bader's analysis of the density", "program": "our DFT code", "known_error": "In our tests on over 100 crystals, our DFT code's and VASP's mean charges of an element differed by 0.01 e in the median, and by about 0.3 e at most, in perchlorates, where our DFT code's match a calculation with all the electrons."}, "notes": ["A Bader charge is not an oxidation state: in a salt it's usually smaller, and in an alloy it also counts how the atoms share the space.", "Our own script averages the atoms' charges, and gives any maximum of the density on a bond between two like atoms of a non-metal or metalloid to those atoms.", "The values leave out spin–orbit coupling.", "The remaining notes are on the crystal's structure and ground state.", "The gap in r²SCAN+rVV10 is typically 20 to 30% too narrow, by our tests."], "values": {"mean_charges_e": {"Sr": 1.47, "Sn": 0.96, "Ge": 0.8, "Se": -1.18}, "mean_basin_volumes_Å3": {"Sr": 19.3, "Sn": 23.6, "Ge": 20.0, "Se": 35.1}}, "structure": {"cell": {"a": 7.417, "b": 4.279, "c": 7.427, "beta": 109.4}, "sites": [["Sr", "1a", 0, 0, 0], ["Sr", "1e", 0.5, 0.5, 0], ["Sn", "1f", 0, 0.5, 0.5], ["Ge", "1g", 0.5, 0, 0.5], ["Se", "2m", 0.2542, 0, 0.7387], ["Se", "2n", 0.2633, 0.5, 0.267]], "relaxed_in": "r²SCAN+rVV10", "starting_structure": "a calculated one from the Alexandria database"}, "ground_state": {"method": "r²SCAN+rVV10", "program": "our DFT code", "energy_above_hull_meV_per_atom": 126, "magnetic_order": "none"}, "run_times": {"this_property": ["Our DFT code, r²SCAN+rVV10 single point with Bader charges (8 atoms, 168 k-points): 30 s on 4 vCPUs (AMD EPYC)."]}}